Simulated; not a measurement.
{"formula": "CuMgO2", "space_group": "Cmme", "property": "orbital make-up of the electronic states", "method": {"name": "r²SCAN, with Löwdin's projections of the states", "program": "our DFT code", "known_error": "In our tests on 61 crystals, our DFT code and VASP agreed within 0.05 eV on a centre and 1 point on a share nine times in ten, but another choice of orbitals often changes a share by 10 to 60% of itself, and typically moves a centre by 0.1 eV, or by 0.3 for an early metal's d and 0.7 for a metal's p."}, "notes": ["Our DFT code projects the states on free atoms' orbitals, made orthogonal by Löwdin's method, and our own script averages over energy, so counts and shares are approximate.", "A shell's centre is the mean energy of the middle 80% of its filled states, over all its element's atoms, and its marks are the means around their 10% and 90% points. Its count includes its share of the bonds, so a formally empty shell has one too.", "What a shell has below the lowest energy that is counted, as in the 2s bands of N, O and F, is left out, so its count can be short.", "Energies are from the valence-band top, and states are counted down to −12 eV. A shell may have gaps between its marks, so its centre is a mean and needn't be a level. Weight in a distant band can pull a mark far out, and the centre too.", "The shares of the highest filled and the lowest empty state are means over any states that are degenerate with them. Those within 0.3 eV can differ, since a flatter band nearby can outweigh that state.", "The rest of the states lies in shells that aren't named, such as most elements' outer s, or in no orbital, as between the atoms. Most metals' empty p shells aren't projected on, so their neighbours' counts and shares take in part of that weight.", "The remaining notes are on the crystal's structure and ground state.", "r²SCAN can choose the wrong magnetic order, or give one to a crystal that really has none."], "caution": "The crystal's structure or ground state is in some doubt; see the notes after the results.", "structure": {"cell": {"a": 6.069, "b": 8.147, "c": 3.05}, "sites": [["Cu", "4e", 0.25, 0.25, 0], ["Mg", "4d", 0, 0, 0.5], ["O", "4a", 0.25, 0, 0], ["O", "4g", 0, 0.25, 0.4015]], "relaxed_in": "r²SCAN", "starting_structure": "a calculated one from the Materials Project"}, "values": {"filled_shells": {"Cu 3d": {"electrons_per_atom": 9.3, "centre_eV": -2.69, "lower_mark_eV": -5.4, "upper_mark_eV": -1.2}, "O 2p": {"electrons_per_atom": 5.3, "centre_eV": -4.28, "lower_mark_eV": -6.5, "upper_mark_eV": -1.7}}, "shares_within_0.3_eV_of_the_valence_band_top_percent": {"O 2p": 51, "Cu 3d": 45, "the rest": 4}, "shares_within_0.3_eV_of_the_conduction_band_bottom_percent": {"Cu 3d": 61, "O 2p": 34, "the rest": 5}, "shares_of_the_highest_filled_state_percent": {"O 2p": 55, "Cu 3d": 43, "the rest": 3}, "shares_of_the_lowest_empty_state_percent": {"Cu 3d": 66, "O 2p": 29, "the rest": 6}}, "ground_state": {"method": "r²SCAN", "program": "our DFT code", "energy_above_hull_meV_per_atom": 38, "magnetic_order": "antiferromagnetic"}, "notes_on_the_results": {"notes": ["The remaining notes are on the crystal's structure and ground state.", "Learned potentials relaxed some other structures of this formula and put them higher, and DFT didn't calculate them, so one may still be lower.", "Without a U, the gap in r²SCAN of a compound with moments on an open d shell can be several times too narrow."]}, "run_times": {"this_property": ["Our DFT code, r²SCAN single point with density of states (16 atoms, 200 k-points, 1,134-point k-mesh for the density of states, spin-polarised): 61 s on 16 vCPUs (AMD EPYC)."]}}